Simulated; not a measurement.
{"formula": "K2HfH6", "space_group": "P-62m", "property": "point defect", "of": {"defect": "interstitial H"}, "method": {"name": "r²SCAN supercell at one k-point, searched from several starting structures in PBEsol, corrected for its size, and set against HSE06's band edges", "program": "VASP 6.6.1, with our DFT code for the band edges and the permittivity, and pydefect 0.10.1 for the correction", "known_error": "Hydrogen's levels were 0.07 eV from measured ones on average in eight semiconductors, though in wide gaps it came out deep where a shallow state is also seen; formation energies were 0.5 eV off for Schottky and Frenkel pairs, nearly all in halides, and a like calculation of neutral oxygen vacancies was 0.8 eV off."}, "notes": ["Charges from +1 to −1 were calculated, in a supercell of 81 atoms whose images lie 9.8 Å apart. There, at one mean-value k-point, away from Γ, VASP relaxed 13 defect structures with PBEsol, and then, with r²SCAN, the best at each charge that the defect held. A relaxation stops, often at its first step in the second functional, once it is predicted to gain under 4 meV more in the first or 8 meV in the second, and that gain is counted. One that runs out of steps may have up to 50 meV left. The size correction (after Kumagai and Oba) uses a static permittivity of 5.9 to 8.9 by axis.", "Only its likeliest places were calculated, so a lower one may have been missed. Only the nearest neighbours are listed, so longer bonds may be left out. HSE06 often makes so wide a gap too narrow, by a few tenths of an eV or, in the widest, by over 2 eV, so levels may lie further from one edge or both than is given, and one just inside the true gap may be missed. The edges' error also passes into the formation energies of charged states, and of those with a shallow or localised carrier.", "The remaining notes are on the crystal's structure and ground state.", "The gap in r²SCAN is typically 20 to 30% too narrow, by our tests."], "values": {"host_band_gap_eV": 4.88, "stable_charges": [1, -1], "transition_levels": [{"charges": "+1/-1", "above_valence_band_eV": 2.86, "below_conduction_band_eV": 2.03}], "formation_energy_with_fermi_level_at_valence_band_top_eV": {"+1": -0.98, "0": 2.32, "-1": 4.73}, "formation_energy_with_fermi_level_in_mid_gap_eV": 1.46, "growth_for_these_energies": {"chemical_potentials_from_elements_at_0_K_eV": {"H": -0.57}, "in_equilibrium_with": ["solid KH from the Materials Project", "solid HfH₂ from the Materials Project"]}, "capture_of_a_carrier": {"charge_before": 0, "captures": "electron", "zero_phonon_line_eV": 2.47, "relaxation_energy_eV": 0.68, "mean_phonon_energy_meV": 126, "huang_rhys_factor": null, "classical_barrier_to_nonradiative_capture_eV": 1.17, "emission_peak_if_radiative_eV": 1.79, "emission_width_at_300_K_eV": 0.7}}, "structure": {"cell": {"a": 6.318, "c": 3.257}, "sites": [["K", "2c", "1/3", "2/3", 0], ["Hf", "1b", 0, 0, 0.5], ["H", "3f", 0.1972, 0, 0], ["H", "3g", 0.6916, 0, 0.5]], "relaxed_in": "r²SCAN", "starting_structure": "a guess, made by putting other elements into another crystal's structure, and relaxing or resizing it with learned potentials"}, "ground_state": {"method": "r²SCAN", "program": "our DFT code", "energy_above_hull_meV_per_atom": 0, "magnetic_order": "none"}, "notes_on_the_results": {"notes": ["Aligned by the mean electrostatic potential, HSE06's valence-band top lies 0.40 eV below r²SCAN's, and its conduction-band bottom 0.26 eV above r²SCAN's, whose gap is 4.23 eV with the supercell's settings. These values leave out spin–orbit coupling, which narrows the ground state's gap by 0.10 eV. Unless it is said below, a deep level stays put while those edges move, so its depth changes by that edge's shift.", "The level (+1/−1) takes more than one electron at once (negative U), and there the charge 0 lies 0.45 eV higher.", "At a charge of −1, it has 1 Hf at 1.94 Å, 4 H at 2.03 to 2.16 Å and 4 K at 2.58 Å. At a charge of +1, it has 1 H at 0.82 Å.", "By these energies the crystal can't form from H₂ at 1000 K and 1 bar (−0.71 eV for H), so the growth that needs the least of that gas is taken, whether or not it is the best. From H₂ gas at 1000 K and 1 bar, whatever else that would form, H⁺ costs −0.84 eV with the Fermi level at the valence-band top.", "At a charge of 0 the defect can capture an electron from the conduction-band bottom, which frees 2.47 eV. The atoms then move, by 1.9 amu^½ Å in mass-weighted distance, and give 0.68 eV to phonons, so the emission peaks at 1.79 eV. Of that relaxation, 0.25 eV is the correction for the cell's size, mostly for the ions' polarisation beyond it. The motion and its forces are only those within the cell. By the forces that set off that motion, the phonons' mean energy is 126 meV, and so the Huang–Rhys factor is 5.4. That makes the band 0.69 eV wide at half its height in the cold, and 0.70 eV at 300 K. The two states' parabolas cross 1.2 eV up, which is the classical barrier to capture without light. Any error in HSE06's gap passes into these energies. This capture is at the level (0/−1), 2.41 eV above the valence-band top and 2.47 eV below the conduction-band bottom. That isn't among the levels above, since the state at a charge of 0 misses being stable by 0.45 eV where it comes nearest. In that state, with one unpaired electron and 52% of the atoms' spin on one H and two Hf, it has 4 H at 1.86 to 2.05 Å and 1 Hf at 1.98 Å. Stiff modes rule the phonons' mean energy, and far softer ones the atoms' motion, so that Huang–Rhys factor can't be trusted. The electron is taken from its band's edge, though by this method it first traps itself in this crystal, by perhaps 0.20 eV, which would lower the zero-phonon line by as much. In our tests in GaN, this method's emission peaks were 0.15 to 0.9 eV too low.", "With the Fermi level less than 0.98 eV above the valence-band top, or less than 0.15 eV below the conduction-band bottom, its energy is below zero, so it would form until it had pushed the Fermi level back."]}, "run_times": {"this_property": ["Our DFT code, r²SCAN single point (9 atoms, 112 k-points): 7 s on 4 vCPUs (Intel Xeon).", "Our DFT code, HSE06 single point with band energies (9 atoms, 54 k-points, bands at 4 k-points): 17 s on 16 vCPUs (Intel Xeon).", "Our DFT code, r²SCAN single point with band energies (9 atoms, 225 k-points, bands at 4 k-points): 13 s on 4 vCPUs (Intel Xeon).", "Our DFT code, r²SCAN DFPT Γ-point phonons, permittivity and Born charges with their ground state (9 atoms, 112 k-points, further k-points of its own for the field's response): 12 s on 16 vCPUs (Intel Xeon).", "pydefect, finite-size charge corrections, 15 runs: 2 to 3 s each on 4 vCPUs, summing to 35 s.", "Its runs, timed or not, include those on the perfect crystal, and any on an element, but not those behind its hull of competing phases."]}}